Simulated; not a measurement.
{"material": "amorphous Al₅₇Hf₄₃ oxynitride with 5% N", "family": "amorphous high-κ oxides", "design": {"base": "Hf", "second": "Al", "second_percent": 57, "third": null, "third_percent": 0, "fourth": null, "fourth_percent": 0, "nitrogen": 5}, "nominal_atomic_percent": {"Al": 21.32, "Hf": 16.09, "N": 3.13, "O": 59.46}, "method": "One cell of this glass, which learned potentials quenched from the melt and DFT then relaxed. One cell's values scatter about the glass's. Springs kept the hot anions from pairing. So fast a quench leaves more disorder than a real glass has, and the composition may really crystallise or unmix. VASP then calculated the cells in r²SCAN+rVV10 at one k-point, without spin. A cell counts as relaxed if no force is over 0.15 eV/Å. A learned potential proposes how the ions follow a strain or a field, and directions in which it slides are pinned. That can leave one cell's modulus a fifth too high. The moduli are Voigt's averages, an upper bound. Neighbours are counted within 1.32 times the cation's usual distance to its three nearest anions, and their means are over the cations. The mean bond length averages each kind of bond's median. The formation energy is from the elements' crystals and molecules, whose runs had their own cutoff and k-meshes, with no correction. The electrons' responses are plain r²SCAN's. The spectrum is of independent electrons on a finer mesh, with the empty bands raised by HSE06's shift. Tauc's line is fitted where α is 30,000 to 200,000 per cm, and no gap is given where it ends well below the cells' lowest transitions. The index is at 633 nm, from ε∞ in a finite field, with that spectrum's dispersion.", "check_against_measurements": {"summary": "Against measurements on dense films and bulk glasses of oxides and oxynitrides, this method's mean error, and its root-mean-square error in a change, were: density 1% low and 5% (45 cases); Young's modulus 18% low and 21% (29 cases); index 1% high and 3% (34 cases); dielectric constant κ 3% low and 37% (76 cases); Tauc gap 13% low and 23% (31 cases, and 1 with no value). Over amorphous materials of all sorts, they were 1% high and 2% for 50 bond lengths, and 1% high and 13% for 53 coordination numbers. No formation energy or thermal conductivity was compared.", "properties": {"density": {"bar": "met", "least_change_taken_as_resolved": "12%"}, "Young's modulus": {"bar": "missed, with an error in a change of 21% (23% among films), against a bar of 11% and 64% for predicting no change", "least_change_taken_as_resolved": "26%"}, "refractive index": {"bar": "missed, with an error in a change of 4.1% among films, against a bar of 3.5% and 19% for predicting no change", "least_change_taken_as_resolved": "7%"}, "dielectric constant κ": {"bar": "missed, with an error in a change of 37% (45% among films), against a bar of 15% and 90% for predicting no change", "least_change_taken_as_resolved": "57%"}, "Tauc gap": {"bar": "missed, with an error in a change of 23%, against a bar of 9% and 39% for predicting no change", "least_change_taken_as_resolved": "26%"}, "mean bond length": {"bar": "missed, with an error in a change of 2.7% among films, against a bar of 2% and 22% for predicting no change", "least_change_taken_as_resolved": "4%"}, "mean coordination number": {"bar": "missed, with an error in a change of 13% (15% among films), against a bar of 10% and 69% for predicting no change", "least_change_taken_as_resolved": "17%"}}}, "atoms_in_the_cell": {"Al": 21, "Hf": 16, "N": 3, "O": 59}, "density_g_per_cm3": 6.376, "youngs_modulus_gpa": 170.767, "mean_coordination": 5.514, "mean_bond_length_angstrom": 1.969, "formation_energy_ev_per_atom": -3.327, "static_dielectric_constant": 12.919, "refractive_index": 1.911, "tauc_gap_ev": 5.074, "bulk_modulus_gpa": 133.623, "shear_modulus_gpa": 66.343, "electronic_dielectric_constant": 3.561, "hse06_gap_between_levels_at_gamma_ev": 4.746, "failures": [], "structure_from_the_learned_potential": {"cubic_cell_side_angstrom": 10.461, "positions_angstrom": {"Al": [[9.887, 8.745, 6.606], [5.185, 1.29, 5.458], [8.027, 1.746, 5.986], [2.336, 9.702, 9.247], [3.183, 1.844, 0.585], [9.391, 2.891, 8.485], [7.815, 5.381, 9.667], [2.377, 10.357, 6.1], [4.107, 9.018, 3.34], [8.794, 6.561, 4.463], [10.021, 10.391, 4.647], [2.21, 4.684, 2.701], [5.103, 6.301, 9.792], [0.856, 1.534, 9.558], [4.178, 6.359, 4.911], [1.449, 3.12, 6.598], [10.037, 5.92, 1.634], [7.571, 4.042, 1.555], [5.895, 2.493, 0.062], [1.692, 9.778, 2.724], [5.06, 9.461, 0.072]], "Hf": [[9.963, 8.462, 9.766], [9.826, 5.839, 7.158], [9.828, 3.366, 4.095], [6.658, 4.516, 6.575], [4.982, 4.007, 3.306], [5.95, 0.906, 2.465], [7.938, 0.56, 9.352], [4.317, 2.048, 8.058], [2.399, 1.956, 3.612], [6.305, 7.109, 2.084], [9.149, 0.988, 1.837], [2.304, 7.1, 7.893], [2.664, 7.197, 0.736], [6.866, 9.125, 4.846], [6.909, 7.973, 8.379], [2.39, 4.188, 9.238]], "N": [[4.572, 2.134, 3.973], [3.014, 3.499, 7.489], [3.298, 5.993, 9.471]], "O": [[0.268, 7.712, 7.756], [5.454, 9.103, 1.842], [2.606, 9.158, 7.579], [6.838, 4.007, 10.354], [1.65, 2.749, 0.119], [6.611, 9.584, 9.675], [2.687, 10.097, 4.239], [8.025, 5.865, 5.933], [8.67, 6.824, 8.846], [5.023, 7.648, 4.01], [6.258, 5.751, 8.368], [9.996, 7.523, 1.033], [8.768, 9.404, 5.38], [8.903, 4.995, 0.687], [7.685, 7.631, 3.573], [3.098, 6.727, 6.165], [7.856, 3.38, 5.345], [8.685, 9.295, 8.139], [9.55, 1.964, 10.024], [5.242, 10.186, 4.081], [9.598, 5.443, 3.33], [4.803, 0.895, 0.736], [2.425, 0.723, 1.907], [4.192, 3.084, 10.002], [2.861, 0.975, 9.295], [10.028, 7.182, 5.552], [0.04, 4.148, 6.072], [8.573, 4.397, 8.215], [10.446, 9.921, 3.0], [6.841, 6.724, 0.185], [1.385, 5.645, 1.514], [9.063, 9.985, 0.378], [7.742, 0.22, 3.087], [0.615, 2.557, 8.104], [0.661, 10.257, 9.409], [6.631, 5.195, 2.633], [9.484, 1.535, 5.029], [0.32, 1.965, 2.864], [3.344, 9.157, 0.141], [3.523, 5.491, 3.502], [5.957, 2.934, 1.898], [5.039, 7.975, 9.185], [1.819, 1.696, 5.571], [0.653, 9.855, 5.945], [6.786, 0.583, 5.711], [7.312, 1.327, 0.772], [5.364, 5.062, 5.168], [1.511, 7.955, 9.757], [1.008, 5.381, 8.284], [8.552, 2.947, 2.525], [3.989, 0.64, 6.588], [6.149, 1.647, 8.976], [4.544, 6.544, 1.166], [5.649, 2.721, 6.612], [2.636, 8.311, 2.513], [1.452, 3.816, 3.987], [6.417, 8.257, 6.519], [3.233, 3.336, 2.126], [8.482, 1.667, 7.66]]}}, "structure_relaxed_by_dft": {"cubic_cell_side_angstrom": 10.471, "positions_angstrom": {"Al": [[9.898, 8.755, 6.607], [5.19, 1.28, 5.464], [8.019, 1.763, 5.993], [2.345, 9.708, 9.255], [3.178, 1.842, 0.592], [9.395, 2.896, 8.488], [7.815, 5.389, 9.676], [2.371, 10.378, 6.112], [4.107, 9.023, 3.342], [8.798, 6.571, 4.463], [10.023, 10.411, 4.658], [2.214, 4.671, 2.71], [5.098, 6.327, 9.809], [0.855, 1.539, 9.561], [4.19, 6.355, 4.903], [1.458, 3.134, 6.604], [10.059, 5.929, 1.642], [7.583, 4.045, 1.556], [5.9, 2.487, 0.072], [1.679, 9.778, 2.73], [5.064, 9.471, 0.067]], "Hf": [[9.988, 8.473, 9.765], [9.835, 5.85, 7.164], [9.833, 3.364, 4.103], [6.667, 4.53, 6.585], [4.99, 4.007, 3.305], [5.947, 0.902, 2.471], [7.946, 0.557, 9.364], [4.332, 2.05, 8.069], [2.395, 1.943, 3.617], [6.302, 7.119, 2.079], [9.147, 0.968, 1.85], [2.315, 7.111, 7.898], [2.637, 7.207, 0.743], [6.873, 9.141, 4.841], [6.915, 7.983, 8.389], [2.39, 4.195, 9.251]], "N": [[4.587, 2.135, 3.98], [3.033, 3.514, 7.5], [3.299, 6.01, 9.484]], "O": [[0.265, 7.724, 7.763], [5.46, 9.121, 1.844], [2.599, 9.181, 7.574], [6.858, 3.996, 10.362], [1.647, 2.745, 0.122], [6.633, 9.577, 9.707], [2.681, 10.123, 4.239], [8.038, 5.868, 5.932], [8.681, 6.831, 8.863], [5.026, 7.645, 3.995], [6.266, 5.757, 8.377], [10.088, 7.532, 1.028], [8.773, 9.415, 5.388], [8.902, 5.03, 0.695], [7.688, 7.638, 3.571], [3.128, 6.735, 6.174], [7.866, 3.396, 5.341], [8.695, 9.306, 8.152], [9.553, 1.964, 10.025], [5.231, 10.192, 4.094], [9.601, 5.451, 3.332], [4.804, 0.901, 0.738], [2.424, 0.712, 1.906], [4.193, 3.084, 10.014], [2.867, 0.973, 9.302], [10.033, 7.194, 5.555], [0.038, 4.154, 6.079], [8.584, 4.409, 8.228], [10.444, 9.92, 3.014], [6.83, 6.733, 0.168], [1.388, 5.627, 1.521], [9.084, 9.987, 0.379], [7.742, 0.217, 3.108], [0.617, 2.578, 8.116], [0.667, 10.272, 9.42], [6.636, 5.206, 2.617], [9.479, 1.539, 5.041], [0.319, 1.937, 2.894], [3.348, 9.164, 0.144], [3.521, 5.482, 3.509], [5.971, 2.928, 1.901], [5.036, 7.995, 9.179], [1.822, 1.703, 5.589], [0.649, 9.874, 5.95], [6.791, 0.589, 5.703], [7.318, 1.308, 0.782], [5.38, 5.063, 5.16], [1.53, 7.974, 9.741], [1.026, 5.398, 8.274], [8.575, 2.944, 2.51], [3.987, 0.651, 6.599], [6.152, 1.63, 8.998], [4.533, 6.576, 1.166], [5.677, 2.723, 6.629], [2.639, 8.318, 2.518], [1.448, 3.803, 3.992], [6.431, 8.272, 6.522], [3.235, 3.319, 2.134], [8.482, 1.672, 7.667]]}}, "run_times": ["melt and quench on the learned potential PET-MAD-S 1.6 (with VASP's single points, to correct its pressure), 6 runs (99 to 101 atoms): 4,704 to 6,705 s each on 4 vCPUs (AMD EPYC).", "r²SCAN+rVV10 relaxation in VASP, 6 runs (99 to 101 atoms): 204 to 546 s each on 16 vCPUs (AMD EPYC, Intel Xeon).", "r²SCAN response to a field in VASP, 4 runs (99 atoms): 622 to 1,329 s each on 16 vCPUs (AMD EPYC, Intel Xeon).", "r²SCAN+rVV10 force constants in VASP, 4 runs (99 atoms): 482 to 1,234 s each on 16 vCPUs (AMD EPYC, Intel Xeon).", "r²SCAN+rVV10 elastic constants in VASP, 6 runs (99 to 101 atoms): 681 to 1,773 s each on 16 vCPUs (AMD EPYC, Intel Xeon).", "HSE06 levels in VASP, 4 runs (99 atoms): 146 to 215 s each on 16 vCPUs (AMD EPYC, Intel Xeon).", "r²SCAN optical spectrum in VASP, 4 runs (99 atoms): 379 to 750 s each on 16 vCPUs (AMD EPYC, Intel Xeon)."]}